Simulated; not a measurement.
{"formula": "Sr5Ca3Te8", "space_group": "R-3m", "property": "band gap under pressure", "method": {"name": "r²SCAN+rVV10, from cells of slightly less and more volume with the shape and atoms relaxed, at 0 K", "program": "dft", "known_error": "In our tests of r²SCAN on nine mostly stiff crystals without moments, the gap's dE/d ln V was on average 1.0 eV from the measured one and its dE/dP 7 meV per GPa, though a soft crystal's error per GPa can be many times that."}, "notes": ["The slopes leave out spin–orbit coupling, which can change them.", "The remaining notes are on the crystal's structure and ground state.", "The gap in r²SCAN+rVV10 is typically 20 to 30% too narrow, by our tests.", "With spin–orbit coupling a gap in r²SCAN+rVV10 is usually too narrow, so it needn't be nearer the real one than the gap without."], "values": {"gap_slope_with_pressure_meV_per_GPa": -68.2, "gap_slope_with_log_volume_eV": 2.62, "least_direct_gap_slope_with_log_volume_eV": 2.62, "hydrostatic_bulk_modulus_GPa": 38.4}, "structure": {"cell": {"a": 9.26, "c": 22.692}, "sites": [["Sr", "3a", 0, 0, 0], ["Sr", "3b", 0, 0, 0.5], ["Sr", "9d", 0.5, 0, 0.5], ["Ca", "9e", 0.5, 0, 0], ["Te", "6c", 0, 0, 0.2542], ["Te", "18h", 0.1638, 0.8362, 0.5862]], "relaxed_in": "r²SCAN+rVV10", "starting_structure": "a calculated one from the Alexandria database"}, "ground_state": {"method": "r²SCAN+rVV10", "program": "dft", "energy_above_hull_meV_per_atom": 9, "band_gap_eV": 1.99, "band_gap_with_spin_orbit_eV": 1.72, "magnetic_order": "none"}, "notes_on_the_results": {"notes": ["With 2% less and more volume (steps of 0.02 in ln V), and the shape and atoms relaxed, the pressure changes by +0.80 and −0.74 GPa, which is a bulk modulus of 38.4 GPa. Each 1% of volume changes a by 0.34% and c by 0.33%.", "The r²SCAN+rVV10 gap changes by −54 meV when squeezed and by +51 meV when stretched, so dE/d ln V is 2.62 eV and dE/dP is −68.2 meV per GPa.", "The gap stays direct, so the least direct gap has nearly the same slope."]}, "run_times": {"this_property": ["r²SCAN+rVV10 relaxation in a fixed cell, 5 runs (16 atoms, 4×4×4 k-mesh): from 10 s (1 step) to 15 s (2 steps) on 16 vCPUs (AMD EPYC), summing to 62 s.", "r²SCAN+rVV10 single point with band energies, 3 runs (16 atoms, 16 k-points, bands at 24 k-points): 10 to 12 s each on 16 vCPUs (AMD EPYC), summing to 33 s.", "Together these used 25 vCPU-minutes."]}}